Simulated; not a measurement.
{"formula": "Zr2Au3Al", "space_group": "Fmmm", "property": "Mössbauer parameters", "of": {"nucleus": "197Au"}, "method": {"name": "r²SCAN", "program": "dft", "known_error": "Those of linear gold(I) were 11 to 38% too small, and those of square-planar gold(III) up to 1.9 mm/s off, most of all where the measured one is near zero."}, "notes": ["Spin–orbit coupling is left out, which can move the gradients at and beside Au. In our tests it moved some heavy elements' by next to nothing, and Bi's in Bi₂Se₃ by over half.", "The line was fitted to shifts from −1.47 to +2.45 mm/s, so one outside that range may be further off."], "values": {"sites": {"Au1": {"isomer_shift_mm_per_s": null, "quadrupole_splitting_mm_per_s": 2.12, "Vzz_1e21_V_per_m2": 19.8, "asymmetry": 0.23, "Vzz_axis": "along a"}, "Au2": {"isomer_shift_mm_per_s": null, "quadrupole_splitting_mm_per_s": 2.76, "Vzz_1e21_V_per_m2": 25.9, "asymmetry": 0.18, "Vzz_axis": "along a"}}}, "structure": {"cell": {"a": 5.893, "b": 9.276, "c": 16.044}, "sites": [["Zr", "8f", 0.25, 0.25, 0.25], ["Zr", "8g", 0.2451, 0, 0], ["Au", "8i", 0, 0, 0.1708], ["Au", "16m", 0, 0.2389, 0.4138], ["Al", "8i", 0, 0, 0.3325]], "relaxed_in": "r²SCAN", "starting_structure": "a calculated one from the Alexandria database"}, "ground_state": {"method": "r²SCAN", "program": "dft", "energy_above_hull_meV_per_atom": 35, "magnetic_order": "none"}, "notes_on_the_results": {"notes": ["The parameters are for atoms at rest. Velocities are for the γ ray of 77.3 keV. The splitting has the sign of eQVzz, for the ground level's tabulated quadrupole moment Q of +547 mb (Stone, IAEA, INDC(NDS)-0833, 2021). A site's number counts its element's sites in the structure's order.", "At Au1 the isomer shift comes out as +4.26 mm/s.", "At Au2 the isomer shift comes out as +3.74 mm/s.", "By Löwdin's projections in the DFT code, Au1's d orbitals hold 9.53 electrons, and dxy + dx²−y² − (dxz + dyz)/2 − dz² is −0.03, with z along the axis of Vzz; Au2's d orbitals hold 9.58 electrons, and dxy + dx²−y² − (dxz + dyz)/2 − dz² is −0.07, with z along the axis of Vzz. These counts move charge from anions to cations, so they compare only between sites with like neighbours, and to about 0.03 electron. A positive imbalance makes Vzz more positive, but uneven p orbitals, which aren't counted, often outweigh it.", "The isomer shift is against a source in Pt, from the density at the nucleus by a straight line that is fitted to the measured shifts of 12 sites. It misses those by nearly a fifth of their range, so the shift isn't given as a value."]}, "run_times": {"this_property": ["r²SCAN single point with electric field gradients (12 atoms, 1,008 k-points): 91 s on 4 vCPUs (Intel Xeon).", "r²SCAN single point with electric field gradients on a coarser k-mesh as a check (12 atoms, 405 k-points): 44 s on 4 vCPUs (Intel Xeon).", "r²SCAN single point (12 atoms, 405 k-points): 44 s on 4 vCPUs (AMD EPYC).", "Together these used 12 vCPU-minutes."]}}